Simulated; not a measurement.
{"title": "CF₂ leaving (*C)₂CF₂, on diamond(100)-(2×1), with one F on each dimer atom (after 1 F₂)", "sort": "desorption of a product", "process": "chemical etching, by neutral molecules or atoms in a vacuum, with no ions, light or solvent", "equation": "(*C)₂CF₂ → the surface without it + CF₂(g)", "notation": "A star marks an atom that is bound to the rest of the solid, a dot a dangling bond, and (g) one molecule or atom in the gas.", "surface": "diamond(100)-(2×1), with one F on each dimer atom. It was made from the H-ended face, with F in place of each H. The surface had already been through (*C)₂(*CF)CF + F₂(g) → (*C)₂CF₂ + *CF₂. Each earlier step gave the lowest such product that a search found, whatever its barrier.", "series": [{"series": "A surface atom desorbs with its end groups (the atom's end groups: F₂; the atom's bonds to the solid: 2; the earlier steps: 1 × F₂; what leaves with it: F₂)", "what_changes": "the surface and its site", "here": "diamond(100)-(2×1), with one F on each dimer atom; site 1; (*C)₂CF₂"}], "method": {"slab": "The slab was cut from the bulk crystal, with 8 atomic layers and a back of H-ended dimers. The lowest 3 layers and their H are held. For this record DFT relaxed all but the 64 held atoms of the slab's 162 (C₁₂₈H₁₆F₁₈), in a periodic cell of 10.06 by 10.06 Å at 90° (1.01 nm²) that is 25 Å high. The cell's sides and the held atoms' places were set beforehand, with our DFT code, another plane-wave PAW code.", "dft": "Plane-wave PAW DFT in VASP 6.6.1, with a cutoff of 500 eV, a 2×2 mesh of k-points shifted from Γ by 0.5 and 0.5 of a step, Gaussian smearing of 0.01 eV and a dipole correction. Each gas is one molecule in a box, at the same cutoff. The PAW datasets are VASP's C_GW_new, F_GW_new and H_GW, whose projectors are applied in real space on slabs. Structures were converged on r²SCAN+rVV10's own forces, to 0.03 eV/Å unless a doubt says otherwise, by our optimiser, in which a learned potential only chooses the next point. Each energy is then a single point from a fresh start, with its total moment held at a whole number. Where a closed shell on a slab had orbitals that polarise easily, or a narrow gap, a start with opposed moments was tried too, and a triplet if that won, if the gap was narrow or, in r²SCAN+rVV10, if one atom had filled and empty levels close together. A molecule with a small gap was tried at other total moments. Other methods began from r²SCAN+rVV10's moments, and on a slab kept an open shell's total. The lowest state is given, and that search can miss a lower one. The values in HSE06-D3(BJ), rev-vdW-DF2 and RPBE are such single points on r²SCAN+rVV10's structures, and not those methods' own minima or saddles. RPBE has no dispersion term, so can put a state that dispersion binds, as it does a large adsorbed molecule, far too high. Short launches in RPBE start each run, seed its spins, and print the charges of r²SCAN+rVV10's orbitals, which they then hold still. Their energies and forces, of which VASP can warn, aren't used. HSE06's exact exchange is on VASP's coarser grid (PRECFOCK = Fast), which by an estimate puts about 1% of such cases off by 0.02 to 0.05 eV, or over 10% of a small value.", "search": "Paths were searched with the potential PET-MAD (PET-MAD-S 1.6, learned from r²SCAN without spin), with D3(BJ) added. From 2 choices of reacting atoms it relaxed 80 poses with the bonds half made, tried to climb from 3 of them to saddles, and drove the bonds from 26 other starts, and found 0 paths. The choices were of these sorts: directly; with its two neighbours drawn together. 2 of the lowest paths were then tried in DFT. The record gives the lowest, preferring those without side reactions. Each saddle has a negative curvature in DFT, and was followed down on both sides. A lower path, or another reaction altogether, may exist. Beside those counts, a second search from 25 new starts, with another learned potential, offered DFT two further paths. The path that is given came from it. The lowest product was also sought by a second search, from new starts.", "zero_point_terms": "They are harmonic, from the vibrations of 11 atoms at and around the reacting bonds, with all the others held. DFT's are from central differences of 0.03 Å, which soften the turning of an X–H, so that a free H₂'s or HF's reads up to about 200i cm⁻¹. "}, "known_errors": ["Against seven measured activation energies of eliminations from silanes, halodisilanes and germanes in the gas, r²SCAN+rVV10 with zero-point terms was off by 0.18 eV on average (8%), and missed our mark on the changes between like reactions (0.28 eV off, or about 100% of their mean size). On those molecules ωB97M-V (7%) and CCSD(T) (5%) met our marks. Taking SiF₂, SiCl₂, GeCl₂ or GeBr₂ out of a whole dimer on a perfect (100) terrace needed about twice the energy that their measured desorption temperatures imply (2.1 eV or 93% more, for an assumed prefactor of 10¹⁴ per second), which missed our mark, so a real face probably loses them by another route. These checks, and any counts of repeated searches, are from calculations in our DFT code, another code. The quickest 26 of 28 steps that were searched afresh in both codes had the same sort of outcome, though in one a search found only a part of the path. Their r²SCAN+rVV10 barriers and other energies differed by a mean 0.018 eV (under 2%), and by at most 0.05 eV but for two reaction energies (0.13 and 0.28 eV), whose searches probably found different products. The other 2 weren't compared.", "In a random 44 steps with a whole barrier, a harder search from another seed moved that by a mean 0.04 eV (3%), and lowered no highest saddle by over 0.05 eV, but in two it found only a barrier 0.3 or 0.5 eV (5 or 48%) higher. Of eight with a partial or stray path, it lowered one by 1.05 eV (75% of those barriers' mean). Of 11 with no barrier, it gave a saddle in one. ", "Energies are electronic ones, extrapolated to no smearing, with no zero-point, thermal or entropy terms and no spin–orbit coupling. They hold for this slab and coverage, and the slab's size wasn't varied for this case.", "A surface that earlier steps prepared may not be in its lowest form. ", "An earlier step can leave the site far uphill, by up to 4 eV on diamond and SiC and about 1 eV on H-ended (110) faces of Si and Ge. The next step can relieve that strain, which may then be half or more of its reaction energy."], "doubts": ["Some of these results are doubtful; see the notes after them."], "reacting_bonds": {"mechanism_searched": "The reacting C atom and its F₂ are drawn away from every atom that holds them.", "site_and_mechanism": "with its two neighbours drawn together", "bonds_to_break": ["C113–C98", "C113–C102"], "pairs_that_the_search_drew_together": ["C98–C102"]}, "outcome": "Two saddles were found on the path.", "values": [{"quantity": "barrier", "definition": "The energy of saddle 1 less that of the surface before the step. It's the path's largest rise from a minimum to a later saddle.", "eV": {"r²SCAN+rVV10": 1.26, "HSE06-D3(BJ)": 1.42, "rev-vdW-DF2": 1.29, "RPBE": 1.19}, "agreement": "The slab's 3 methods with dispersion span 0.16 eV, or 13% of r²SCAN+rVV10's value.", "zero_point_term_to_add_eV": {"r²SCAN+rVV10": -0.08}}, {"quantity": "reverse barrier", "definition": "The energy of saddle 1 less that of the path's end. It's the largest such rise on the way back from the path's end.", "eV": {"r²SCAN+rVV10": 3.71, "HSE06-D3(BJ)": 3.95, "rev-vdW-DF2": 4.02, "RPBE": 5.61}, "agreement": "The slab's 3 methods with dispersion span 0.31 eV, or 8% of r²SCAN+rVV10's value.", "zero_point_term_to_add_eV": {"r²SCAN+rVV10": 0.12}}, {"quantity": "reaction energy", "definition": "The energy of the products apart less that of the surface before the step. It's negative where the step releases energy. The surface after is the lowest of 2 relaxed forms.", "eV": {"r²SCAN+rVV10": -2.3, "HSE06-D3(BJ)": -2.44, "rev-vdW-DF2": -2.63, "RPBE": -4.5}, "agreement": "The slab's 3 methods with dispersion agree on the sign, and span 0.33 eV, or 14% of r²SCAN+rVV10's value. RPBE, without dispersion, has the same sign as r²SCAN+rVV10.", "zero_point_term_to_add_eV": {"r²SCAN+rVV10": -0.21}}, {"quantity": "reaction energy before anything leaves", "definition": "The energy of the path's end less that of the surface before the step.", "eV": {"r²SCAN+rVV10": -2.46, "HSE06-D3(BJ)": -2.54, "rev-vdW-DF2": -2.73, "RPBE": -4.42}, "agreement": "The slab's 3 methods with dispersion agree on the sign, and span 0.27 eV, or 11% of r²SCAN+rVV10's value. RPBE, without dispersion, has the same sign as r²SCAN+rVV10.", "zero_point_term_to_add_eV": {"r²SCAN+rVV10": -0.2}}, {"quantity": "desorption energy of what leaves", "definition": "The energy of the products apart less that of the path's end. It includes the surface's relaxation afterwards, and no barrier to it was searched for.", "eV": {"r²SCAN+rVV10": 0.15, "HSE06-D3(BJ)": 0.09, "rev-vdW-DF2": 0.11, "RPBE": -0.08}, "agreement": "The slab's 3 methods with dispersion agree on the sign, and span 0.06 eV, or 40% of r²SCAN+rVV10's value. RPBE, without dispersion, has the opposite sign to r²SCAN+rVV10.", "zero_point_term_to_add_eV": {"r²SCAN+rVV10": -0.01}}], "rate_constants": {"about": "log₁₀ of rates in s⁻¹ over one saddle at one site, by harmonic transition-state theory. Each takes its method's energies, and r²SCAN+rVV10's quantum vibrations of the atoms that the zero-point terms cover, with those under 50 cm⁻¹ raised to that. The spread is that of the methods with dispersion. It isn't the whole error, since tunnelling, other paths, anharmonic motion and the other atoms' entropy are left out. None is given where a barrier is too low for the theory, or from a molecule that the method binds by under 3kT. They haven't been checked against measurements, and aren't rates of growth or etching.", "tables": [{"of": "From the surface before the step over saddle 1.", "rates": [{"celsius": 25, "log10_per_second": {"r²SCAN+rVV10": -7.1, "HSE06-D3(BJ)": -9.8, "rev-vdW-DF2": -7.6, "RPBE": -5.9}, "spread_in_decades": 2.7}, {"celsius": 250, "log10_per_second": {"r²SCAN+rVV10": 1.7, "HSE06-D3(BJ)": 0.2, "rev-vdW-DF2": 1.4, "RPBE": 2.4}, "spread_in_decades": 1.5}, {"celsius": 600, "log10_per_second": {"r²SCAN+rVV10": 6.5, "HSE06-D3(BJ)": 5.5, "rev-vdW-DF2": 6.3, "RPBE": 6.9}, "spread_in_decades": 1.0}]}, {"of": "Backwards from the path's end over saddle 1.", "rates": [{"celsius": 25, "log10_per_second": {"r²SCAN+rVV10": -55.0, "HSE06-D3(BJ)": -59.1, "rev-vdW-DF2": -60.2, "RPBE": null}, "spread_in_decades": 5.2}, {"celsius": 250, "log10_per_second": {"r²SCAN+rVV10": -27.8, "HSE06-D3(BJ)": null, "rev-vdW-DF2": null, "RPBE": null}}]}]}, "notes": ["A separate search over sites and conformers found no product of this equation alone that lies more than 0.05 eV below this path's.", "In rev-vdW-DF2 the atoms' moments differ much from r²SCAN+rVV10's in the path's end and the surface after the step.", "In RPBE the atoms' moments differ much from r²SCAN+rVV10's in the path's end and the surface after the step."], "states": {"about": "All of these are r²SCAN+rVV10's, unless a key names another method. An atom's number is its place in the cell, and a bonded neighbour is any atom within about 1.3 times the sum of the covalent radii, which at a saddle can be a mere contact. Energies count from the surface before the step, with any arriving gas far away. An imaginary wavenumber is from DFT's curvature along a direction that the optimiser's model gave, so its size is roughly a lower limit. Stiff vibrations are the harmonic ones above 1300 cm⁻¹, of the atoms around the reacting bonds alone. An atom's moment is that within its Voronoi cell. A slab's gap and edges are those of the whole thin slab at its k-points, surface states and underside included, so they aren't the material's own. Those points omit Γ, so they can overstate even the slab's gap, and serve only to compare states. Where a molecule has no bound empty level, its LUMO is a state of its box. The dipole is the whole cell's, and is positive where its positive end is on top. Bader's charges are from VASP's smooth valence density, in basins that critic2 found, and in tests lay up to 0.23 e from those of our DFT code (about 6% of Si's, and 10% of H's). ", "in_order": [{"state": "the surface before the step", "is": "a minimum", "energy_eV": 0.0, "lengths_Å": {"C113–C98": 1.57, "C113–C102": 1.61, "C98–C102": 2.54}, "bonded_neighbours_Å": {"C98": "C82 1.51, C125 1.56, C113 1.57, C81 1.58", "C102": "C85 1.50, C117 1.54, C113 1.61, C86 1.62", "C113": "F145 1.34, F161 1.37, C98 1.57, C102 1.61"}, "bader_charges_e": {"C98": -0.01, "C102": 0.0, "C113": 1.2}, "gap_eV": {"r²SCAN+rVV10": 4.03, "HSE06-D3(BJ)": 4.42}, "band_edges_from_the_vacuum_eV": {"r²SCAN+rVV10": {"highest_filled": -8.49, "lowest_empty": -4.46}, "HSE06-D3(BJ)": {"highest_filled": -9.25, "lowest_empty": -4.83}}, "dipole_e_Å": -2.33}, {"state": "the path's start", "is": "a minimum", "energy_eV": 0.0, "lengths_Å": {"C113–C98": 1.56, "C113–C102": 1.61, "C98–C102": 2.54}}, {"state": "saddle 1", "is": "a saddle", "energy_eV": 1.26, "lengths_Å": {"C113–C98": 1.53, "C113–C102": 2.3, "C98–C102": 2.68}, "imaginary_wavenumber_per_cm": 446, "stiff_vibrations_per_cm": [1320], "bonded_neighbours_Å": {"C98": "C113 1.53, C82 1.55, C125 1.57, C81 1.66", "C102": "C85 1.47, C117 1.51, C86 1.52", "C113": "F145 1.31, F161 1.32, C98 1.53"}, "bader_charges_e": {"C98": 0.06, "C102": -0.05, "C113": 1.3}, "moments_muB": {"cell": 0.0, "C102": 0.51, "C113": -0.48}, "gap_eV": {"r²SCAN+rVV10": 1.43, "HSE06-D3(BJ)": 2.22}, "dipole_e_Å": -2.27}, {"state": "intermediate 1", "is": "a minimum", "energy_eV": 0.73, "lengths_Å": {"C113–C98": 1.55, "C113–C102": 2.72, "C98–C102": 2.78}}, {"state": "saddle 2", "is": "a saddle", "energy_eV": 0.94, "lengths_Å": {"C113–C98": 1.91, "C113–C102": 2.83, "C98–C102": 2.72}, "imaginary_wavenumber_per_cm": 268, "bonded_neighbours_Å": {"C98": "C125 1.52, C82 1.54, C81 1.61, C113 1.91", "C102": "C85 1.48, C86 1.50, C117 1.51", "C113": "F145 1.30, F161 1.31, C98 1.91"}, "bader_charges_e": {"C98": -0.03, "C102": -0.01, "C113": 1.43}, "moments_muB": {"cell": 0.0, "C102": 0.68, "C113": -0.49, "C98": -0.21}, "gap_eV": {"r²SCAN+rVV10": 1.89, "HSE06-D3(BJ)": 2.64}, "dipole_e_Å": -2.23}, {"state": "the path's end", "is": "a minimum", "energy_eV": -2.46, "lengths_Å": {"C113–C98": 4.93, "C113–C102": 4.71, "C98–C102": 2.61}, "bonded_neighbours_Å": {"C98": "C81 1.49, C82 1.49, C125 1.52", "C102": "C85 1.49, C86 1.49, C117 1.52", "C113": "F145 1.31, F161 1.31"}, "bader_charges_e": {"C98": -0.03, "C102": -0.03, "C113": 1.36}, "moments_muB": {"cell": 0.0, "C98": -0.53, "C102": 0.53}, "gap_eV": {"r²SCAN+rVV10": 2.49, "HSE06-D3(BJ)": 3.4}, "dipole_e_Å": -2.24}, {"state": "the surface after the step", "is": "a minimum", "lengths_Å": {"C98–C102": 2.6}, "bonded_neighbours_Å": {"C98": "C81 1.49, C82 1.49, C125 1.52", "C102": "C85 1.49, C86 1.49, C117 1.52"}, "bader_charges_e": {"C98": -0.03, "C102": -0.03}, "moments_muB": {"cell": 0.0, "C98": -0.52, "C102": 0.52}, "gap_eV": {"r²SCAN+rVV10": 2.65, "HSE06-D3(BJ)": 3.42}, "band_edges_from_the_vacuum_eV": {"r²SCAN+rVV10": {"highest_filled": -7.92, "lowest_empty": -5.28}, "HSE06-D3(BJ)": {"highest_filled": -8.52, "lowest_empty": -5.1}}, "dipole_e_Å": -2.34}, {"state": "the leaving gas", "is": "a molecule of CF₂", "bonded_neighbours_Å": {"C113": "F145 1.31, F161 1.31"}, "bader_charges_e": {"C113": 1.35}, "homo_lumo_gap_eV": {"r²SCAN+rVV10": 4.25, "HSE06-D3(BJ)": 5.7}}]}, "structures": {"about": "Positions in Å of the reacting groups and the atoms that hold them, with the vacuum along +z. The minima and saddles are r²SCAN+rVV10's. The slab is periodic in its plane, so two bonded atoms may be printed a cell apart.", "the path's start": "C81 6.33 7.65 11.38; C82 6.26 10.13 11.45; C85 8.77 7.52 11.38; C86 8.79 10.03 11.51; C98 6.26 8.91 12.33; C102 8.78 8.65 12.36; C113 7.49 8.87 13.30; C117 10.07 8.28 13.14; C125 4.97 8.48 13.10; F145 8.11 9.81 14.01; F161 6.86 8.28 14.37", "saddle 1": "C81 6.34 7.65 11.41; C82 6.26 10.12 11.50; C85 8.79 7.56 11.33; C86 8.81 10.05 11.48; C98 6.25 8.91 12.48; C102 8.90 8.72 12.22; C113 7.17 9.07 13.69; C117 10.07 8.32 13.09; C125 4.91 8.42 13.13; F145 8.25 9.74 14.00; F161 6.67 8.81 14.88", "saddle 2": "C81 6.33 7.63 11.41; C82 6.27 10.09 11.51; C85 8.79 7.59 11.33; C86 8.82 10.07 11.48; C98 6.23 8.85 12.44; C102 8.94 8.76 12.21; C113 6.95 9.43 14.12; C117 10.09 8.34 13.09; C125 4.93 8.39 13.10; F145 8.24 9.58 14.17; F161 6.64 9.01 15.32", "the path's end": "C81 6.33 7.60 11.34; C82 6.28 10.07 11.45; C85 8.77 7.60 11.34; C86 8.81 10.07 11.45; C98 6.24 8.79 12.22; C102 8.85 8.79 12.22; C113 7.94 9.43 16.80; C117 10.01 8.40 13.12; C125 5.08 8.40 13.12; F145 9.06 10.10 16.79; F161 7.60 9.40 18.06"}, "notes_on_the_results": {"doubts": ["The total spin changes between saddle 1 and intermediate 1. The crossing between the spin states wasn't calculated, and may lie higher or slow the step.", "The total spin changes between intermediate 1 and saddle 2. The crossing between the spin states wasn't calculated, and may lie higher or slow the step."]}, "run_times": ["r²SCAN+rVV10 relaxation in VASP, with the learned potential PET-MAD choosing the steps, 9 runs (159 to 162 atoms): 526 to 3,966 s each on 32 vCPUs (AMD EPYC, Intel Xeon).", "r²SCAN+rVV10 single point in VASP, after a rough start in RPBE, 15 runs (159 to 162 atoms): 366 to 5,274 s each on 32 vCPUs (AMD EPYC, Intel Xeon).", "search for the lowest product with the learned potential PET-MAD and D3(BJ), 2 runs (162 atoms): 266 to 312 s each on 16 vCPUs (AMD EPYC).", "r²SCAN+rVV10 relaxation of a molecule in VASP, with the learned potential PET-MAD choosing the steps, 2 runs (2 to 3 atoms): 70 to 123 s each on 8 vCPUs (AMD EPYC).", "r²SCAN+rVV10 single point of a molecule in VASP, after a rough start in RPBE, 2 runs (2 to 3 atoms): 93 to 95 s each on 8 vCPUs (AMD EPYC).", "relaxations with the learned potential PET-MAD and D3(BJ) (162 atoms): 419 s on 8 vCPUs (AMD EPYC).", "search for the step's paths with the learned potential PET-MAD and D3(BJ) (162 atoms): 3,404 s on 16 vCPUs (AMD EPYC).", "starts for a second search with the learned potential PET-MAD and D3(BJ) (162 atoms): 435 s on 8 vCPUs (AMD EPYC).", "searches for saddles and their ends with a learned potential, and not DFT (162 atoms): 47 s on one shared H100.", "single points on a second search's paths with the learned potential PET-MAD and D3(BJ) (162 atoms): 94 s on 4 vCPUs (AMD EPYC).", "r²SCAN+rVV10 search for saddles and their ends in VASP, with the learned potential PET-MAD choosing the steps (162 atoms): 64,386 s on 32 vCPUs (AMD EPYC).", "first guesses at the step's saddles with the learned potential PET-MAD and D3(BJ) (162 atoms): 287 s on 16 vCPUs (AMD EPYC).", "relaxations with a learned potential, and not DFT (159 atoms): 14 s on one shared H100.", "checks of the proposed structures with the learned potential PET-MAD and D3(BJ) (162 atoms): 38 s on 8 vCPUs (AMD EPYC).", "rev-vdW-DF2 single point of a molecule in VASP, after a rough start in RPBE (3 atoms): 64 s on 8 vCPUs (Intel Xeon).", "RPBE single point of a molecule in VASP, after a rough start in RPBE (3 atoms): 40 s on 8 vCPUs (Intel Xeon).", "HSE06-D3(BJ) single point of a molecule in VASP, after a rough start in RPBE (3 atoms): 21 s on 8 vCPUs (Intel Xeon).", "rev-vdW-DF2 single point in VASP, after a rough start in RPBE, 5 runs (159 to 162 atoms): 299 to 1,731 s each on 32 vCPUs (AMD EPYC, Intel Xeon).", "RPBE single point in VASP, after a rough start in RPBE, 5 runs (159 to 162 atoms): 169 to 2,492 s each on 32 vCPUs (AMD EPYC, Intel Xeon).", "HSE06-D3(BJ) single point in VASP, after a rough start in RPBE, 5 runs (159 to 162 atoms): 4,017 to 7,467 s each on 32 vCPUs (AMD EPYC, Intel Xeon).", "r²SCAN+rVV10 force constants by finite differences in VASP, 5 runs (159 to 162 atoms): 7,853 to 16,261 s each on 32 vCPUs (AMD EPYC, Intel Xeon).", "r²SCAN+rVV10 force constants by finite differences in VASP (3 atoms): 339 s on 8 vCPUs (Intel Xeon)."]}